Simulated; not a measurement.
{"formula": "Sr6ScCr(BO3)6", "space_group": "R-3", "property": "relaxed structure and formation energy", "method": {"name": "r²SCAN+U (U = 1 eV on Cr)", "program": "dft", "known_error": "On oxides and halides with a U in our tests, it missed measured formation enthalpies by 0.03 eV per atom and volumes by 1% on average. Its competing phases and elements may have used any of our builds. Put on one zero, their energies agreed within 0.13 meV per atom in nine of ten, but about one magnetic run in fifty ended in another state."}, "notes": ["A learned potential took the relaxation's first steps, and DFT finished it. No distortion of lower symmetry was looked for, except any that an order of spins or orbitals brings, so the crystal may be unstable against one.", "The hull is built from a list of measured and predicted phases of these elements, in the same method. Most of those were relaxed by a learned potential and then loosely by DFT, which in a few left the potential's cell as it was.", "The energies of the metals with a U, and of O₂, F₂ and Cl₂, each have a shift that is fitted to measured formation enthalpies.", "A label such as O1 counts that element's sites, in the structure's order.", "Our list of phases has no other structure of this formula, so none was compared.", "In our tests on oxides, the gap in r²SCAN with a U missed measured ones by 0.5 eV on average, and was about as often too wide as too narrow.", "r²SCAN+U can choose the wrong magnetic order, or give one to a crystal that really has none."], "caution": "Some of these results are doubtful; see the notes after them.", "structure": {"cell": {"a": 12.069, "c": 9.062}, "sites": [["Sr", "18f", 0.0409, 0.4722, 0.3053], ["Sc", "3a", 0, 0, 0], ["Cr", "3b", 0, 0, 0.5], ["B", "18f", 0.0559, 0.1887, 0.2361], ["O", "18f", 0.0093, 0.2644, 0.1874], ["O", "18f", 0.0294, 0.8767, 0.1425], ["O", "18f", 0.0463, 0.1575, 0.3846]], "relaxed_in": "r²SCAN+U (U = 1 eV on Cr)", "before_relaxation": {"source": "a calculated one from the Materials Cloud three-dimensional crystals database, as copied in the data set Massive Atomic Diversity", "space_group": "R-3", "cell": {"a": 11.979, "c": 9.031}, "sites": [["Sr", "18f", 0.041, 0.4722, 0.3047], ["Sc", "3a", 0, 0, 0], ["Cr", "3b", 0, 0, 0.5], ["B", "18f", 0.0556, 0.1881, 0.2355], ["O", "18f", 0.0098, 0.2656, 0.1858], ["O", "18f", 0.0271, 0.8751, 0.1426], ["O", "18f", 0.0453, 0.1572, 0.3852]]}}, "values": {"formation_energy_eV_per_atom": -3.147, "energy_above_hull_meV_per_atom": 0, "band_gap_eV": 3.88, "gap_is_direct": false, "least_direct_gap_eV": 3.9, "density_g_per_cm3": 4.25, "volume_Å3_per_atom": 11.91, "magnetic_order": "ferromagnetic", "kind_of_order_is_decided_in_this_method": false, "net_moment_μB_per_formula_unit": 3.0, "dimensions_of_bonding": 3, "is_polar": false, "nearest_neighbours_Å": {"B–O": 1.36, "Cr–O": 1.99, "Sc–O": 2.13, "Sr–O": 2.54}, "neighbours": {"Sr": "9 O at 2.54 to 2.78 Å [1 more O at 3.48 Å]", "Sc": "6 O at 2.13 Å [ScO₆ octahedron]", "Cr": "6 O at 1.99 Å [CrO₆ octahedron, angles 85 to 95°]", "B": "3 O (1 at 1.36 and 2 at 1.39 Å)", "O1": "1 B at 1.36 Å and 4 Sr at 2.55 to 2.77 Å", "O2": "1 B at 1.39 Å, 1 Sc at 2.13 Å (B–O–Sc 112°) and 2 Sr at 2.54 and 2.71 Å", "O3": "1 B at 1.39 Å, 1 Cr at 1.99 Å (B–O–Cr 136°) and 3 Sr (1 at 2.63, 1 at 2.71 and 1 at 2.78 Å)"}, "shortest_distances_of_other_pairs_Å": {"Sr–B": 2.88, "Sr–Cr": 3.36, "Sr–Sr": 3.81, "Sr–Sc": 3.96}, "lowest_mixture_of_other_formulas": [{"formula": "Sr3Cr(BO3)3", "space_group": "R-3", "share_of_atoms": 0.5, "formation_energy_eV_per_atom": -3.011, "structure_is_by_analogy": true}, {"formula": "Sr3Sc(BO3)3", "space_group": "R-3", "share_of_atoms": 0.5, "formation_energy_eV_per_atom": -3.264, "structure_is_from": "the Materials Project"}], "energy_above_that_mixture_meV_per_atom": -9}, "notes_on_the_results": {"notes": ["Through its 9 O, Sr shares faces with 2 Sr and 1 Cr, edges with 5 Sr and 3 B, and corners with 4 Sr, 2 Sc and 3 B. Through its 6 O, Sc shares corners with 12 Sr and 6 B. Through its 6 O, Cr shares faces with 6 Sr, and corners with 6 B. Through its 3 O, B shares edges with 3 Sr, and corners with 3 Sr, 1 Sc and 1 Cr.", "The formation energy is relative to fcc Sr (ferromagnetic in r²SCAN, unlike the real metal; the moments lower that metal by about 8 meV per Sr atom), hcp Sc (ferromagnetic in r²SCAN, unlike the real metal; the moments lower that metal by about 40 meV per Sc atom), Cr's fitted energy, α-rhombohedral B and O₂'s fitted energy.", "The magnetic order is undecided, since the lowest states are too close to rank with confidence. The spins lie 7.6 Å or more apart and hardly couple, so they would be paramagnetic at all but the lowest temperatures.", "Occupations of the d shells' natural orbitals, out of 1 for each spin, with U = 1 eV on Cr: Cr, majority 0.98 × 3, 0.29 × 2 and minority 0.23 × 2, 0.10 × 2, 0.07.", "The band gap is indirect, from the zone-boundary point k = (0.5, 0, 0.5) to Γ. Both edges of the gap belong to the majority spin. The least direct gap within one spin lies at Γ. Here k is in the reciprocal axes of the conventional cell."]}, "run_times": {"relaxation_and_ground_state": ["The learned potential PET-OMat, first guess at the structure, which DFT may not use (32 atoms): 11 s on 4 vCPUs (AMD EPYC).", "r²SCAN+U single point, 8 runs (spin-polarised): from 7 s (32 atoms, 32 k-points, light settings) to 69 s (64 atoms, 64 k-points) on 16 vCPUs (AMD EPYC), summing to 3.0 min.", "r²SCAN+U single point, 2 runs (32 atoms, 3×3×3 k-mesh, light settings): 10 s and 16 s (spin-polarised) on 4 vCPUs (AMD EPYC).", "r²SCAN+U relaxation (32 atoms, 3×3×3 k-mesh, spin-polarised, 6 steps): 17 s on 16 vCPUs (AMD EPYC).", "r²SCAN+U single point with band energies, 2 runs (32 atoms, 128 k-points, spin-polarised): 31 s (bands at 32 k-points) and 37 s (bands at 51 k-points) on 16 vCPUs (AMD EPYC).", "Together these used 73 vCPU-minutes."]}}